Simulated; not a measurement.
{"formula": "BaAl3Si", "space_group": "I4mm", "property": "orbital make-up of the electronic states", "method": {"name": "r²SCAN, with Löwdin's projections of the states", "program": "our DFT code", "known_error": "In our tests on 61 crystals, our DFT code and VASP agreed within 0.05 eV on a centre and 1 point on a share nine times in ten, but another choice of orbitals often changes a share by 10 to 60% of itself, and typically moves a centre by 0.1 eV, or by 0.3 for an early metal's d and 0.7 for a metal's p."}, "notes": ["Our DFT code projects the states on free atoms' orbitals, made orthogonal by Löwdin's method, and our own script averages over energy, so counts and shares are approximate.", "A shell's centre is the mean energy of the middle 80% of its filled states, over all its element's atoms, and its marks are the means around their 10% and 90% points. Its count includes its share of the bonds, so a formally empty shell has one too.", "Energies are from the Fermi level, and states are counted down to −17 eV. A shell may have gaps between its marks, so its centre is a mean and needn't be a level. Weight in a distant band can pull a mark far out, and the centre too.", "Densities of states are of both spins, and are converged to about 5%, except beside narrow peaks and in dips. Those at the Fermi level are averaged over about 0.1 eV, so beside a steep edge they take in its tail.", "The rest of the states lies in shells that aren't named, such as most elements' outer s, or in no orbital, as between the atoms. Most metals' empty p shells aren't projected on, so their neighbours' counts and shares take in part of that weight.", "The empty d shell of Ba is projected on for the shares, and not for the counts.", "The d shell of Ba is wide enough to take in part of the neighbours' states, so its weight at the Fermi level can be too high.", "These states are calculated without spin–orbit coupling, which would split Ba 5p."], "values": {"filled_shells": {"Ba 5p": {"electrons_per_atom": 5.9, "centre_eV": -13.93, "lower_mark_eV": -14.1, "upper_mark_eV": -12.4}, "Al 3p": {"electrons_per_atom": 2.3, "centre_eV": -3.63, "lower_mark_eV": -9.0, "upper_mark_eV": -1.0}, "Si 3p": {"electrons_per_atom": 3.2, "centre_eV": -3.47, "lower_mark_eV": -6.5, "upper_mark_eV": -1.3}}, "states_at_the_fermi_level_per_eV_per_atom": 0.31, "mean_states_per_eV_per_atom_in_ranges_from_the_fermi_level": {"−1.5 to 0 eV": 0.26, "−0.3 to 0 eV": 0.29, "0 to 0.3 eV": 0.42, "0 to 1.5 eV": 0.51}, "shares_at_the_fermi_level_percent": {"Al 3p": 36, "Ba 5d": 26, "Si 3p": 13, "the rest": 25}, "states_at_the_fermi_level_per_eV_per_atom_of_its_element": {"Ba 5d": 0.41, "Al 3p": 0.19, "Si 3p": 0.2}}, "structure": {"cell": {"a": 4.579, "c": 10.721}, "sites": [["Ba", "2a", 0, 0, 0], ["Al", "2a", 0, 0, 0.3755], ["Al", "4b", 0, 0.5, 0.2451], ["Si", "2a", 0, 0, 0.621]], "relaxed_in": "r²SCAN", "starting_structure": "a calculated one from the Alexandria database"}, "ground_state": {"method": "r²SCAN", "program": "our DFT code", "energy_above_hull_meV_per_atom": 48, "magnetic_order": "none"}, "notes_on_the_results": {"notes": ["Within 1.5 eV of the Fermi level the density of states, per eV and atom and averaged over about 0.1 eV, is highest (0.70) at +1.40 eV. Within 1.5 eV of the Fermi level it is lowest (0.17) at −1.00 eV."]}, "run_times": {"this_property": ["Our DFT code, r²SCAN single point with density of states, 2 runs (5 atoms, 9×9×9 k-mesh, 16×16×16 k-mesh for the density of states): 1.7 min each on 4 vCPUs (Intel Xeon).", "Of these, the runs added for the analysis of the shells (methods run: r²SCAN) used 6.9 vCPU-minutes.", "Of these, the runs added for the analysis of the Fermi level (methods run: r²SCAN) used 6.9 vCPU-minutes.", "A calculation may also rest on runs that weren't added for it."]}}